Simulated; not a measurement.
{"formula": "HgPSeS2", "space_group": "P-1", "property": "effective masses", "method": {"name": "r²SCAN+rVV10 without spin–orbit coupling or phonons, as the bare bands' conductivity masses, averaged over each edge's carriers at 300 K", "program": "The DFT code and BoltzTraP2 26.3.1", "known_error": "In our tests against HSE06 with spin–orbit coupling, r²SCAN's mean masses were 8% off for the electrons of 12 semiconductors and 13% off for the holes of nine, which were mostly too light."}, "notes": ["A carrier's mass is the harmonic mean over directions.", "The distance to the next band is the least at one k-point, among the states within 0.1 eV of the edge.", "Coordinates of k are in the reciprocal axes of the conventional cell.", "The remaining notes are on the crystal's structure and ground state.", "The gap in r²SCAN+rVV10 is typically 20 to 30% too narrow, by our tests."], "caution": "The crystal's structure or ground state is in some doubt; see the notes after the results.", "values": {"electron_mass_mₑ": 0.48, "electron_masses_by_direction_mₑ": {"at 20° from the normal to the bc plane": 0.3, "at 19° from the normal to the ac plane": 0.47, "at 16° from c": 1.2}, "electron_density_of_states_mass_mₑ": 0.56, "effective_density_of_conduction_states_at_300_K_per_cm3": 1e+19, "conduction_bottom_at": "Γ", "distance_to_the_next_conduction_band_eV": 0.95, "hole_mass_mₑ": 0.98, "hole_masses_by_direction_mₑ": {"at 18° from a": 0.56, "at 22° from [01−1]": 1.2, "at 14° from the normal to the ac plane": 2.2}, "hole_density_of_states_mass_mₑ": 1.1, "effective_density_of_valence_states_at_300_K_per_cm3": 3e+19, "valence_top_at": "zone-boundary point k = (0, 0, 0.5)", "distance_to_the_next_valence_band_eV": 0.29}, "structure": {"cell": {"a": 6.272, "b": 6.684, "c": 7.12, "alpha": 97.6, "beta": 103.96, "gamma": 118.57}, "sites": [["Hg", "2i", 0.1408, 0.2806, 0.4878], ["P", "2i", 0.4502, 0.9491, 0.3286], ["Se", "2i", 0.5622, 0.3902, 0.7548], ["S", "2i", 0.1082, 0.9014, 0.1932], ["S", "2i", 0.263, 0.7778, 0.7329]], "relaxed_in": "r²SCAN+rVV10", "starting_structure": "a calculated one from the Open Quantum Materials Database"}, "ground_state": {"method": "r²SCAN+rVV10", "program": "dft", "energy_above_hull_meV_per_atom": 0, "magnetic_order": "none"}, "notes_on_the_results": {"notes": ["The remaining notes are on the crystal's structure and ground state.", "The crystal's relaxation moved far from the starting structure."]}, "run_times": {"this_property": ["r²SCAN+rVV10 single point with band energies, 5 runs (10 atoms, 48 k-points): from 5 s (bands at 260 k-points) to 15 s (bands at 320 k-points) on 16 vCPUs, summing to 48 s.", "BoltzTraP2, band interpolation and Boltzmann transport (10 atoms, 4 bands, 623 irreducible k-points): 8 s on 4 vCPUs (AMD EPYC).", "Together these used 13 vCPU-minutes."]}}